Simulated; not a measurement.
{"formula": "MgZnGeO4", "space_group": "P4_122", "property": "lattice thermal conductivity", "of": {"temperature_K": 300}, "method": {"name": "the phonons' Boltzmann equation with three-phonon, four-phonon and isotope scattering, and wave-like tunnelling between branches, on forces from r²SCAN", "program": "The DFT code, phono3py 4.13 and FourPhonon 1.3, with our own scripts for the force constants", "known_error": "In our test of r²SCAN near 300 K on 44 crystals that are bonded in three dimensions, it lay typically 13% above single crystals' measured values and 50% above polycrystals', and one in ten was off by a factor of 2."}, "notes": ["Mg and Zn are ordered here on sites with like surroundings, over which a real sample may mix them at random. The conductivity is the ordered model's. Scattering by disorder is left out, so the disordered alloy's may be several times lower, above all where it mixes unlike masses.", "The conductivity is a mean over directions, for the perfect lattice as it is at 0 K, whether or not that survives to this temperature.", "The force constants were fitted to the forces in 50 randomly displaced supercells, with Born charges found by perturbation theory with r²SCAN.", "The strongest bonds set the cubic forces' share, which says little of a loosely held atom.", "The carriers' medians are weighted by the heat that each mode carries, and that of the free path needn't be the product of the other two. These medians follow whichever modes still carry the heat, so more scattering can raise them.", "Branches are counted from the lowest at each wavevector.", "The phonons' mesh has 245 wavevectors, and a listed mode's share of the heat is that of all its equivalent wavevectors together. The modes nearest Γ also stand for the longer waves that the mesh misses, so their shares, and those of the lowest frequencies, depend on the mesh.", "Tunnelling between branches is in the conductivity, and is left out of the shares of the heat and of the medians.", "An element's sites are numbered in the order in which the structure lists them.", "Wavevectors q are in the reciprocal axes of the conventional cell.", "The remaining notes are on the crystal's structure and ground state.", "The gap in r²SCAN is typically 20 to 30% too narrow, by our tests."], "caution": "The crystal's structure or ground state is in some doubt; see the notes after the results.", "values": {"conductivity_W_per_m_K": 12, "conductivity_by_axis_W_per_m_K": {"a": 12, "b": 12, "c": 13}, "isotopically_pure_conductivity_W_per_m_K": 13, "conductivity_in_100_nm_grains_W_per_m_K": 5.5, "conductivity_by_axis_within_one_100_nm_grain_W_per_m_K": {"a": 5.4, "b": 5.4, "c": 5.7}, "frequency_below_which_heat_is_carried_in_100_nm_grains_cm-1": {"50%": 88, "90%": 206}, "percent_of_heat_by_the_lowest_three_branches_in_100_nm_grains": 75, "lattice_thermal_diffusivity_mm2_per_s": 4.1, "isochoric_heat_capacity_MJ_per_m3_K": 3.02, "heat_carriers": {"median_free_path_nm": 140, "median_speed_km_per_s": 4.2, "median_lifetime_ps": 27, "percent_of_heat_capacity_that_carries_half_the_heat": 0.26}, "frequency_below_which_heat_is_carried_cm-1": {"50%": 62, "90%": 119}, "percent_of_heat_by_frequency_cm-1": {"0 to 40": 23, "40 to 60": 17, "60 to 80": 24, "80 to 100": 17, "100 to 120": 9, "120 to 140": 2, "140 to 160": 1, "160 to 180": 1, "180 to 200": 1, "over 200": 4}, "percent_of_heat_by_branch": {"1": 22, "2": 43, "3": 24, "4": 1, "5": 1, "6": 0, "7 to 84": 8}, "modes_that_carry_the_most_heat": [{"branch": 2, "at": "q = (1/7, 0, 0)", "equivalent_wavevectors": 4, "frequency_cm-1": 37, "speed_km_per_s": 4.4, "lifetime_ps": 150, "percent_of_heat": 11.1}, {"branch": 3, "at": "q = (1/7, 0, 0)", "equivalent_wavevectors": 4, "frequency_cm-1": 62, "speed_km_per_s": 7.5, "lifetime_ps": 43, "percent_of_heat": 8.8}, {"branch": 3, "at": "q = (1/7, 0, 1/5)", "equivalent_wavevectors": 8, "frequency_cm-1": 88, "speed_km_per_s": 7.3, "lifetime_ps": 22, "percent_of_heat": 7.2}, {"branch": 2, "at": "q = (0, 0, 1/5)", "equivalent_wavevectors": 2, "frequency_cm-1": 36, "speed_km_per_s": 4.4, "lifetime_ps": 160, "percent_of_heat": 5.7}, {"branch": 2, "at": "q = (1/7, 1/7, 1/5)", "equivalent_wavevectors": 8, "frequency_cm-1": 62, "speed_km_per_s": 4.2, "lifetime_ps": 51, "percent_of_heat": 5.1}, {"branch": 1, "at": "q = (0, 0, 1/5)", "equivalent_wavevectors": 2, "frequency_cm-1": 36, "speed_km_per_s": 4.4, "lifetime_ps": 150, "percent_of_heat": 5.1}, {"branch": 2, "at": "q = (1/7, 1/7, 0)", "equivalent_wavevectors": 4, "frequency_cm-1": 51, "speed_km_per_s": 4.2, "lifetime_ps": 77, "percent_of_heat": 4.3}, {"branch": 1, "at": "q = (1/7, 1/7, 0)", "equivalent_wavevectors": 4, "frequency_cm-1": 50, "speed_km_per_s": 4.2, "lifetime_ps": 72, "percent_of_heat": 4.0}], "heat_capacity_weighted_anharmonic_linewidth_percent_of_frequency": 1.6, "cubic_forces_at_classical_thermal_displacements_percent_of_harmonic": 15, "four_phonon_percent_of_heat_carrying_phonons_scattering": 4, "tunnelling_percent_of_conductivity": 5}, "structure": {"cell": {"a": 5.86, "c": 8.291}, "sites": [["Mg", "4a", 0, 0.2515, 0], ["Zn", "4b", 0.5, 0.2509, 0], ["Ge", "4c", 0.2478, 0.2478, 0.375], ["O", "8d", 0.0015, 0.2467, 0.2491], ["O", "8d", 0.2468, 0.5022, 0.0027]], "relaxed_in": "r²SCAN", "starting_structure": "a calculated one from the Open Quantum Materials Database"}, "ground_state": {"method": "r²SCAN", "program": "dft", "energy_above_hull_meV_per_atom": 33, "magnetic_order": "none"}, "notes_on_the_results": {"notes": ["The conductivity would be 4% higher without four-phonon scattering, and unchanged in the relaxation-time approximation.", "Our own correction for the longest sound waves, which phono3py's mesh samples poorly, gives 23% of the conductivity.", "The grains' walls are taken to scatter every phonon. The conductivity in grains includes 0.62 W/(m K) of tunnelling, which was calculated again with the walls' scattering added to the modes' widths. The values by axis within one grain include tunnelling.", "Tunnelling isn't calculated again for the mean values without four-phonon scattering and with one isotope of each element, but is held at 0.62 W/(m K).", "By the fitted force constants, the lowest optical mode at Γ is 118 cm⁻¹, moving the atoms mostly perpendicular to c, with 81% of its kinetic energy on Zn and 12% on Ge; and the lowest mode of the waves that double the cell, at Z, is 84 cm⁻¹, moving the atoms mostly perpendicular to c, with 39% of its kinetic energy on Zn, 30% on Ge and 23% on O (12% on O2 and 11% on O1). A mode can be low because its atoms are heavy, so these shares needn't show which atom is held most loosely.", "A separate calculation of its harmonic spectrum, by frozen waves, found no imaginary mode at its own wavevectors.", "The remaining notes are on the crystal's structure and ground state.", "The crystal lies 33 meV per atom above another structure of this formula, one from OQMD in space group P4_122 too but with its atoms arranged differently."]}, "run_times": {"this_property": ["Drawing of randomly displaced supercells: 3 s on 4 vCPUs (AMD EPYC).", "r²SCAN single point, 54 runs: from 7 s (84 atoms, 4 k-points) to 49 s (140 atoms, 6 k-points) on 16 vCPUs, summing to 18 min.", "r²SCAN DFPT permittivity and Born charges with their ground state (28 atoms, 64 k-points, further k-points of its own for the field's response): 41 s on 16 vCPUs (Intel Xeon).", "phono3py and FourPhonon, phonon Boltzmann transport with three-phonon scattering and randomly sampled four-phonon processes, after a fit of force constants to given forces (28 atoms, 245 three-phonon q-points): 4.0 min on 16 vCPUs (Intel Xeon).", "Together these used 6.1 vCPU-hours."]}}